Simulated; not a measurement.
{"formula": "Cs3Nb2OCl10", "space_group": "I4/mmm", "property": "Bader charges", "method": {"name": "r²SCAN+rVV10, with Bader's analysis of the density", "program": "our DFT code", "known_error": "In our tests on over 100 crystals, our DFT code's and VASP's mean charges of an element differed by 0.01 e in the median, and by about 0.3 e at most, in perchlorates, where our DFT code's match a calculation with all the electrons."}, "notes": ["Sites are numbered by element in the order of the structure's list, and are given only where an element's atoms differ by 0.05 e or more.", "A Bader charge is not an oxidation state: in a salt it's usually smaller, and in an alloy it also counts how the atoms share the space.", "Our own script averages the atoms' charges, and gives any maximum of the density on a bond between two like atoms of a non-metal or metalloid to those atoms.", "The remaining notes are on the crystal's structure and ground state.", "r²SCAN+rVV10 can choose the wrong magnetic order, or give one to a crystal that really has none."], "caution": "The crystal's structure or ground state is in some doubt; see the notes after the results.", "values": {"mean_charges_e": {"Cs": 0.89, "Nb": 2.44, "O": -1.05, "Cl": -0.65}, "charges_of_unlike_sites_e": {"Cl1": -0.7, "Cl2": -0.64}, "mean_basin_volumes_Å3": {"Cs": 36.2, "Nb": 11.0, "O": 15.0, "Cl": 31.8}}, "structure": {"cell": {"a": 7.388, "c": 17.79}, "sites": [["Cs", "2a", 0, 0, 0], ["Cs", "4d", 0, 0.5, 0.25], ["Nb", "4e", 0, 0, 0.3942], ["O", "2b", 0, 0, 0.5], ["Cl", "4e", 0, 0, 0.2541], ["Cl", "16m", 0.23, 0.23, 0.3886]], "relaxed_in": "r²SCAN+rVV10", "starting_structure": "a calculated one, made by putting other elements into a structure from the Materials Project or the Crystallography Open Database and relaxing it with the learned potential PET-OMat"}, "ground_state": {"method": "r²SCAN+rVV10", "program": "our DFT code", "energy_above_hull_meV_per_atom": 4, "magnetic_order": "ferromagnetic", "kind_of_order_is_decided_in_this_method": false}, "notes_on_the_results": {"notes": ["The basins leave out 4% of the cell, where the density is under 0.001 electrons per bohr³.", "The remaining notes are on the crystal's structure and ground state.", "The magnetic order is undecided, since the lowest states are too close to rank with confidence.", "In r²SCAN+rVV10, a gap as narrow as this crystal's is often half the real one, or less."]}, "run_times": {"this_property": ["Our DFT code, r²SCAN+rVV10 single point with Bader charges (16 atoms, 75 k-points, spin-polarised): 42 s on 16 vCPUs (Intel Xeon)."]}}